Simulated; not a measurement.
{"formula": "Ni2V4O9", "space_group": "Cc", "property": "relaxed structure and formation energy", "method": {"name": "r²SCAN+U (U = 2.4 eV on Ni and 1 eV on V)", "program": "dft", "known_error": "On oxides and halides with a U in our tests, it missed measured formation enthalpies by 0.03 eV per atom and volumes by 1% on average. Its competing phases and elements may have used one too. Put on one zero, their energies agreed within 0.13 meV per atom in nine of ten, but about one magnetic run in fifty ended in another state."}, "notes": ["A learned potential took the relaxation's first steps, and DFT finished it. No distortion of lower symmetry was looked for, except any that an order of spins or orbitals brings, so the crystal may be unstable against one.", "The hull is built from a list of measured and predicted phases of these elements, in the same method. Most of those were relaxed by a learned potential and then loosely by DFT, which in a few left the potential's cell as it was.", "The energies of the metals with a U, and of O₂, F₂ and Cl₂, each have a shift that is fitted to measured formation enthalpies.", "A label such as Ni1 counts that element's sites, in the structure's order.", "The formation energy is relative to Ni's fitted energy, V's fitted energy and O₂'s fitted energy.", "In our tests on oxides, the gap in r²SCAN with a U missed measured ones by 0.5 eV on average, and was about as often too wide as too narrow.", "r²SCAN+U can choose the wrong magnetic order, or give one to a crystal that really has none."], "caution": "Some of these results are doubtful; see the notes after them.", "values": {"formation_energy_eV_per_atom": -2.142, "energy_above_hull_meV_per_atom": 29, "band_gap_eV": 0.45, "gap_is_direct": false, "least_direct_gap_eV": 0.46, "density_g_per_cm3": 5.22, "volume_Å3_per_atom": 9.87, "magnetic_order": "ferrimagnetic", "kind_of_order_is_decided_in_this_method": false, "net_moment_μB_per_formula_unit": 2.0, "dimensions_of_bonding": 3, "is_polar": true, "nearest_neighbours_Å": {"V–O": 1.78, "Ni–O": 2.0}, "neighbours": {"Ni1 and Ni2": "6 O at 2.00 to 2.15 Å [NiO₆ octahedron, angles 79 to 103°]", "V1 and V4": "6 O at 1.78 to 2.10 Å [VO₆ octahedron, uneven bonds, angles 77 to 100°]", "V2 and V3": "6 O at 1.90 to 2.12 Å [VO₆ octahedron, uneven bonds, angles 78 to 104°]", "O1, O8 and O9": "3 V at 1.93 to 2.10 Å and 1 Ni at 2.00 to 2.01 Å", "O2 and O3": "2 V (1 at 1.78 to 1.80 and 1 at 2.07 to 2.12 Å) and 2 Ni at 2.04 to 2.15 Å", "O4, O5 and O6": "3 V at 1.92 to 2.08 Å and 1 Ni at 2.08 to 2.12 Å", "O7": "2 V at 1.90 and 1.99 Å and 2 Ni at 2.01 and 2.09 Å"}, "shortest_distances_of_other_pairs_Å": {"Ni–V": 2.75, "V–V": 2.8, "Ni–Ni": 3.69}, "lowest_mixture_of_other_formulas": [{"formula": "V3O5", "space_group": "P-1", "share_of_atoms": 0.64, "formation_energy_eV_per_atom": -2.519, "structure_is_from": "the Materials Project"}, {"formula": "NiO", "space_group": "Fm-3m", "share_of_atoms": 0.187, "formation_energy_eV_per_atom": -1.234, "structure_is_from": "the Materials Project"}, {"formula": "Ni3V2O8", "space_group": "Cmce", "share_of_atoms": 0.173, "formation_energy_eV_per_atom": -1.895, "structure_is_from": "the Materials Project"}], "energy_above_that_mixture_meV_per_atom": 29}, "structure": {"cell": {"a": 9.607, "b": 4.997, "c": 12.372, "beta": 94.31}, "sites": [["Ni", "4a", 0, 0.0028, 0], ["Ni", "4a", 0.169, 0.503, 0.8275], ["V", "4a", 0.1046, 0.4938, 0.0916], ["V", "4a", 0.2715, 0.0031, 0.4302], ["V", "4a", 0.3359, -0.001, 0.6642], ["V", "4a", 0.4394, 0.5002, 0.7685], ["O", "4a", 0.0192, 0.336, 0.7273], ["O", "4a", 0.0845, 0.1292, 0.3529], ["O", "4a", 0.1436, 0.3206, 0.9722], ["O", "4a", 0.1897, 0.1653, 0.5664], ["O", "4a", 0.2552, 0.3584, 0.1887], ["O", "4a", 0.3102, 0.1914, 0.7981], ["O", "4a", 0.3555, 0.3313, 0.3942], ["O", "4a", 0.4206, 0.1416, 0.0284], ["O", "4a", 0.4731, 0.3005, 0.6389]], "relaxed_in": "r²SCAN+U (U = 2.4 eV on Ni and 1 eV on V)", "before_relaxation": {"source": "a calculated one from the Materials Project", "space_group": "Cc", "cell": {"a": 9.73, "b": 5.088, "c": 12.606, "beta": 94.26}, "sites": [["Ni", "4a", 0, 0.0021, 0], ["Ni", "4a", 0.1683, 0.4964, 0.8319], ["V", "4a", 0.1047, 0.4984, 0.0968], ["V", "4a", 0.269, 0.002, 0.4318], ["V", "4a", 0.3367, 0.0016, 0.6658], ["V", "4a", 0.4396, 0.4956, 0.7706], ["O", "4a", 0.0189, 0.3331, 0.7304], ["O", "4a", 0.0829, 0.1399, 0.3537], ["O", "4a", 0.1422, 0.3064, 0.9717], ["O", "4a", 0.1922, 0.1705, 0.5659], ["O", "4a", 0.251, 0.3604, 0.1879], ["O", "4a", 0.3098, 0.1937, 0.7986], ["O", "4a", 0.3541, 0.335, 0.3936], ["O", "4a", 0.4254, 0.1349, 0.0316], ["O", "4a", 0.4737, 0.3062, 0.6382]]}}, "notes_on_the_results": {"notes": ["No other structure of this formula was found to lie lower.", "The magnetic order is undecided, since the lowest states are too close to rank with confidence.", "Occupations of the d shells' natural orbitals, out of 1 for each spin, with U = 2.4 eV on Ni and 1 eV on V: Ni1, majority 1.00 × 2, 0.99 × 3 and minority 0.99 × 3, 0.17 × 2; Ni2, majority 1.00 × 2, 0.99 × 3 and minority 0.99 × 3, 0.17, 0.15; V1, majority 0.97, 0.36, 0.34, 0.29, 0.25 and minority 0.29, 0.26, 0.17, 0.15, 0.10; V2, majority 0.93, 0.91, 0.27, 0.26, 0.17 and minority 0.22 × 2, 0.11, 0.09, 0.08. Other sites are left out.", "The electrons with a U may settle in several states, and this is the lowest that a search found in this cell.", "The band gap is indirect, from a point near k = (0.96, 0.04, −0.3) to a point near k = (0.67, 0.19, −0.17). At their nearest, the two edges' k-points lie 0.27 Å⁻¹ apart. Both edges of the gap belong to the majority spin. The least direct gap within one spin lies at a point near k = (0.74, 0.13, −0.2). Here k is in the reciprocal axes of the conventional cell."]}, "run_times": {"relaxation_and_ground_state": ["The learned potential PET-OMat, first guess at the structure, which DFT may not use (30 atoms): 9 s on 4 vCPUs (Intel Xeon).", "r²SCAN+U single point, 6 runs (30 atoms, spin-polarised): from 20 s (16 k-points, light settings) to 4.8 min (128 k-points) on 4 vCPUs, summing to 14 min.", "r²SCAN+U single point, 64 runs (light settings): from 13 s (30 atoms, 72 k-points) to 64 s (30 atoms, 72 k-points, spin-polarised) on 16 vCPUs, summing to 47 min.", "r²SCAN+U search for the lowest filling of the orbitals, 2 runs (30 atoms, 9 k-points, spin-polarised, light settings): 54 s to 5.2 min each on 4 vCPUs (Intel Xeon).", "r²SCAN+U relaxation (30 atoms, 72 k-points, spin-polarised, 9 steps): 2.5 min on 16 vCPUs (AMD EPYC).", "r²SCAN+U relaxation, 4 runs (30 atoms, 72 k-points, spin-polarised): from 3.7 min (9 steps) to 8.1 min (8 steps) on 4 vCPUs, summing to 23 min.", "r²SCAN+U relaxation, 2 runs (30 atoms, 72 k-points, spin-polarised): 10 s (7 steps) and 12 s (12 steps) on one H100 GPU.", "r²SCAN+U single point with band energies, 3 runs (30 atoms, 128 k-points, spin-polarised): from 55 s (bands at 56 k-points) to 2.8 min (bands at 141 k-points) on 16 vCPUs, summing to 5.2 min.", "Together these used 17 vCPU-hours and 23 s of an H100."]}}